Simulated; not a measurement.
{"formula": "K7Cu3O8", "space_group": "P-1", "property": "electric field gradients and quadrupole couplings", "method": {"name": "r²SCAN", "program": "dft", "known_error": "In our tests on 74 crystals, 83 quadrupole couplings of various elements lay typically 10% from the measured ones, and within 25% four times in five, though small ones can be far off."}, "notes": ["The gradients are for atoms at rest. Vzz is the tensor's principal value of largest size. A coupling is the size of eQVzz/h, for the isotope's tabulated quadrupole moment Q (Stone, IAEA, INDC(NDS)-0833, 2021). A site's number counts its element's sites in the structure's order.", "The remaining notes are on the crystal's structure and ground state.", "In our tests on oxides and fluorides of Cu or Ag that is beyond divalent, the gap in r²SCAN was typically 45 to 65% narrower than HSE06's, which may itself be too wide."], "caution": "Some of these results are doubtful; see the notes after them.", "structure": {"cell": {"a": 6.026, "b": 6.721, "c": 8.496, "alpha": 70.73, "beta": 75.71, "gamma": 86.37}, "sites": [["K", "1a", 0, 0, 0], ["K", "2i", 0.2651, 0.4033, 0.1103], ["K", "2i", 0.2573, 0.3644, 0.54], ["K", "2i", 0.3893, 0.8459, 0.2159], ["Cu", "1b", 0, 0, 0.5], ["Cu", "2i", 0.2511, 0.7566, 0.7298], ["O", "2i", 0.0524, 0.9891, 0.704], ["O", "2i", 0.1311, 0.7394, 0.5482], ["O", "2i", 0.3534, 0.8071, 0.8975], ["O", "2i", 0.4033, 0.5119, 0.752]], "relaxed_in": "r²SCAN", "starting_structure": "a calculated one from the Open Quantum Materials Database"}, "values": {"sites": {"K1": {"Vzz_1e21_V_per_m2": -9.7, "asymmetry": 0.62, "isotope": "39K", "quadrupole_coupling_size_MHz": 14.1, "highest_NQR_line_MHz": 7.51}, "K2": {"Vzz_1e21_V_per_m2": 2.33, "asymmetry": 0.51, "isotope": "39K", "quadrupole_coupling_size_MHz": 3.4, "highest_NQR_line_MHz": 1.77}, "K3": {"Vzz_1e21_V_per_m2": 3.52, "asymmetry": 0.97, "isotope": "39K", "quadrupole_coupling_size_MHz": 5.13, "highest_NQR_line_MHz": 2.95}, "K4": {"Vzz_1e21_V_per_m2": 2.84, "asymmetry": 0.54, "isotope": "39K", "quadrupole_coupling_size_MHz": 4.14, "highest_NQR_line_MHz": 2.17}, "Cu1": {"Vzz_1e21_V_per_m2": -7.58, "asymmetry": 0.38, "Vzz_axis": "at 88° to its shortest bond (to O)", "isotope": "63Cu", "quadrupole_coupling_size_MHz": 40.3, "highest_NQR_line_MHz": 20.6}, "Cu2": {"Vzz_1e21_V_per_m2": -9.91, "asymmetry": 0.18, "Vzz_axis": "at 88° to its shortest bond (to O)", "isotope": "63Cu", "quadrupole_coupling_size_MHz": 52.7, "highest_NQR_line_MHz": 26.5}, "O1": {"Vzz_1e21_V_per_m2": -9.24, "asymmetry": 0.44, "isotope": "17O", "quadrupole_coupling_size_MHz": 5.72, "highest_NQR_line_MHz": 1.66}, "O2": {"Vzz_1e21_V_per_m2": -9.16, "asymmetry": 0.51, "isotope": "17O", "quadrupole_coupling_size_MHz": 5.67, "highest_NQR_line_MHz": 1.63}, "O3": {"Vzz_1e21_V_per_m2": 15.1, "asymmetry": 0.32, "isotope": "17O", "quadrupole_coupling_size_MHz": 9.37, "highest_NQR_line_MHz": 2.76}, "O4": {"Vzz_1e21_V_per_m2": 14.5, "asymmetry": 0.35, "isotope": "17O", "quadrupole_coupling_size_MHz": 8.98, "highest_NQR_line_MHz": 2.63}}}, "ground_state": {"method": "r²SCAN", "program": "dft", "energy_above_hull_meV_per_atom": 3, "magnetic_order": "none"}, "notes_on_the_results": {"notes": ["By Löwdin's projections, Cu1's d orbitals hold 9.17 electrons, and dxy + dx²−y² − (dxz + dyz)/2 − dz² is −0.65, with z along the axis of Vzz; Cu2's d orbitals hold 9.16 electrons, and dxy + dx²−y² − (dxz + dyz)/2 − dz² is −0.66, with z along the axis of Vzz. These counts move charge from anions to cations, so they compare only between sites with like neighbours, and to about 0.03 electron. A positive imbalance makes Vzz more positive, but uneven p orbitals, which aren't counted, often outweigh it.", "Where the asymmetry is near 1, Vzz's sign and axis say little."]}, "run_times": {"this_property": ["r²SCAN single point with electric field gradients (18 atoms, 120 k-points): 15 s on 16 vCPUs (Intel Xeon).", "r²SCAN single point (18 atoms, 120 k-points): 24 s on 16 vCPUs (Intel Xeon).", "Together these used 10 vCPU-minutes."]}}